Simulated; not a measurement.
{"formula": "Li6ZnO4", "space_group": "P4_2/nmc", "property": "relaxed structure and formation energy", "method": {"name": "r²SCAN", "program": "dft", "known_error": "On oxides and halides in our tests, it missed measured formation enthalpies by 0.07 eV per atom and volumes by 1% on average. Its competing phases and elements may have used any of our builds. Put on one zero, their energies agreed within 0.13 meV per atom in nine of ten, but about one magnetic run in fifty ended in another state."}, "notes": ["A learned potential took the relaxation's first steps, and DFT finished it. No distortion of lower symmetry was looked for, except any that an order of spins or orbitals brings, so the crystal may be unstable against one.", "The hull is built from a list of measured and predicted phases of these elements, in the same method. Most of those were relaxed by a learned potential and then loosely by DFT, which in a few left the potential's cell as it was.", "A label such as Li1 counts that element's sites, in the structure's order.", "The formation energy is relative to bcc Li, hcp Zn and O₂ molecules.", "Our list of phases has no other structure of this formula, so none was compared.", "The gap in r²SCAN is typically 20 to 30% too narrow, by our tests."], "structure": {"origin_choice": 2, "cell": {"a": 6.486, "c": 4.621}, "sites": [["Li", "4d", 0.25, 0.25, 0.2063], ["Li", "8f", 0.532, 0.468, 0.25], ["Zn", "2a", 0.75, 0.25, 0.75], ["O", "8g", 0.25, 0.0134, 0.4669]], "relaxed_in": "r²SCAN", "before_relaxation": {"source": "a calculated one from the Materials Project", "space_group": "P4_2/nmc", "origin_choice": 2, "cell": {"a": 6.479, "c": 4.607}, "sites": [["Li", "4d", 0.25, 0.25, 0.2066], ["Li", "8f", 0.5313, 0.4687, 0.25], ["Zn", "2a", 0.75, 0.25, 0.75], ["O", "8g", 0.25, 0.0138, 0.4675]]}}, "values": {"formation_energy_eV_per_atom": -1.94, "energy_above_hull_meV_per_atom": 0, "cohesive_energy_eV_per_atom": 3.97, "band_gap_eV": 4.34, "gap_is_direct": true, "least_direct_gap_eV": 4.34, "density_g_per_cm3": 2.92, "volume_Å3_per_atom": 8.84, "magnetic_order": "none", "dimensions_of_bonding": 3, "is_polar": false, "nearest_neighbours_Å": {"Li–O": 1.89, "Zn–O": 1.98}, "neighbours": {"Li1": "4 O (2 at 1.89 and 2 at 1.95 Å) [LiO₄ tetrahedron, angles 104 to 111°]", "Li2": "4 O (2 at 1.95 and 2 at 2.09 Å) [LiO₄ tetrahedron, angles 97 to 132°]", "Zn": "4 O at 1.98 Å [ZnO₄ tetrahedron, angles 105 to 119°]", "O": "6 Li (1 at 1.89, 3 at 1.95 and 2 at 2.09 Å) and 1 Zn at 1.98 Å"}, "shortest_distances_of_other_pairs_Å": {"Li–Li": 2.31, "Li–Zn": 2.59}, "lowest_mixture_of_other_formulas": [{"formula": "Li10Zn4O9", "space_group": "P4_2/nmc", "share_of_atoms": 0.523, "formation_energy_eV_per_atom": -1.884, "structure_is_from": "the Materials Project"}, {"formula": "Li2O", "space_group": "Fm-3m", "share_of_atoms": 0.477, "formation_energy_eV_per_atom": -1.982, "structure_is_from": "the Materials Project"}], "energy_above_that_mixture_meV_per_atom": -10}, "notes_on_the_results": {"notes": ["Through its 4 O, Li1 shares edges with 6 Li, and corners with 8 Li (Li–O–Li 104 to 122°) and 4 Zn. Through its 4 O, Li2 shares edges with 4 Li and 1 Zn, and corners with 12 Li (Li–O–Li 93 to 165°) and 2 Zn. Through its 4 O, Zn shares edges with 4 Li, and corners with 16 Li.", "The relaxed crystal is itself among the listed phases, one from the Materials Project, and the Materials Project or the COD lists a sample in its space group.", "No moments survive from a start with parallel spins.", "The band gap is direct, at Γ."]}, "run_times": {"relaxation_and_ground_state": ["The learned potential PET-MAD, first guess at the structure, which DFT may not use (22 atoms): 11 s on 4 vCPUs (AMD EPYC).", "r²SCAN single point, 2 runs (22 atoms): 8 s (48 k-points, spin-polarised) and 11 s (200 k-points) on 4 vCPUs (AMD EPYC).", "r²SCAN relaxation (22 atoms, 48 k-points, 5 steps): 10 s on 4 vCPUs (AMD EPYC).", "r²SCAN single point with band energies (22 atoms, 48 k-points, bands at 60 k-points): 5 s on 16 vCPUs (AMD EPYC).", "r²SCAN single point with band energies (22 atoms, 48 k-points, bands at 3 k-points): 7 s on 4 vCPUs (AMD EPYC).", "Together these used 4.5 vCPU-minutes."]}}